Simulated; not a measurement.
{"formula": "Ni2Rh4IrPt", "space_group": "P4/mmm", "property": "Mössbauer parameters", "of": {"nucleus": "193Ir"}, "method": {"name": "r²SCAN", "program": "dft", "known_error": "These runs use the DFT code's usual PAW data, as the ground state did."}, "notes": ["The hyperfine field rests on the calculated magnetic order, leaves out its orbital and dipolar parts, which can be as large, and isn't given as a value. It has hardly been tested at this nucleus, and may be several times off.", "Spin–orbit coupling is left out, which can move the gradients at and beside Ir and Pt. In our tests it moved some heavy elements' by next to nothing, and Bi's in Bi₂Se₃ by over half.", "The gradients are those of the magnetic state, whose order, uneven filling of the orbitals or slight distortion can give a site a gradient or an asymmetry that the structure's symmetry forbids.", "The remaining notes are on the crystal's structure and ground state.", "r²SCAN can give a metal moments that are too large, or that the real one lacks, and can choose the wrong order."], "structure": {"cell": {"a": 3.757, "c": 7.561}, "sites": [["Ni", "1a", 0, 0, 0], ["Ni", "1d", 0.5, 0.5, 0.5], ["Rh", "4i", 0, 0.5, 0.255], ["Ir", "1b", 0, 0, 0.5], ["Pt", "1c", 0.5, 0.5, 0]], "relaxed_in": "r²SCAN", "starting_structure": "a calculated one from the Alexandria database"}, "values": {"sites": {"Ir": {"isomer_shift_mm_per_s": 0.71, "quadrupole_splitting_mm_per_s": -0.71, "Vzz_1e21_V_per_m2": -4.63, "asymmetry": 0, "Vzz_axis": "along c", "contact_hyperfine_field_T": null}}}, "ground_state": {"method": "r²SCAN", "program": "dft", "energy_above_hull_meV_per_atom": 35, "magnetic_order": "ferromagnetic"}, "notes_on_the_results": {"notes": ["The parameters are for atoms at rest. Velocities are for the γ ray of 73 keV. The splitting has the sign of eQVzz, for the ground level's tabulated quadrupole moment Q of +751 mb (Stone, IAEA, INDC(NDS)-0833, 2021).", "At Ir the calculation gives a contact hyperfine field of −47.9 T, counted as positive along the crystal's net spin moment.", "By Löwdin's projections in the DFT code, Ir's d orbitals hold 7.86 electrons, and dxy + dx²−y² − (dxz + dyz)/2 − dz² is +0.05, with z along the axis of Vzz. These counts move charge from anions to cations, so they compare only between sites with like neighbours, and to about 0.03 electron. A positive imbalance makes Vzz more positive, but uneven p orbitals, which aren't counted, often outweigh it.", "The isomer shift is against Ir metal, from the density at the nucleus by a straight line that is fitted to the measured shifts of 7 sites. So few sites make the known error itself unsure, and five of them are complex ions, which we calculated in salts of our own choice."]}, "run_times": {"this_property": ["r²SCAN single point with electric field gradients (8 atoms, 3,584 k-points, spin-polarised): 45 s on 16 vCPUs (Intel Xeon).", "r²SCAN single point with electric field gradients on a coarser k-mesh as a check (8 atoms, 1,728 k-points, spin-polarised): 98 s on 4 vCPUs (Intel Xeon).", "r²SCAN single point (8 atoms, 800 k-points, spin-polarised): 1.7 min on 4 vCPUs (AMD EPYC).", "Together these used 25 vCPU-minutes."]}}